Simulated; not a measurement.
{"formula": "SrCa2Te3", "space_group": "Immm", "property": "point defect", "of": {"defect": "Sr on Ca's site"}, "method": {"name": "HSE06 supercell at one k-point, with the atoms held where r²SCAN+rVV10 left them after a search in PBEsol, and corrected for its size", "program": "VASP 6.6.1, with our DFT code for the band gap and the permittivities, and pydefect 0.10.1 for the correction"}, "notes": ["Charges from +2 to −2 were calculated, in a supercell of 48 atoms whose images lie 11.2 Å apart. There, at one mean-value k-point, away from Γ, VASP relaxed 15 defect structures with PBEsol, and then, with r²SCAN+rVV10, the best at each charge that the defect held. A relaxation stops, often at its first step in the second functional, once it is predicted to gain under 4 meV more in the first or 8 meV in the second, and that gain is counted. One that runs out of steps may have up to 50 meV left. The size correction (after Kumagai and Oba) uses a static permittivity of 11.0 to 11.6 by axis.", "An electron that might trap itself beside it wasn't sought. Only the nearest neighbours are listed, so longer bonds may be left out.", "The remaining notes are on the crystal's structure and ground state.", "The gap in r²SCAN+rVV10 is typically 20 to 30% too narrow, by our tests.", "With spin–orbit coupling a gap in r²SCAN+rVV10 is usually too narrow, so it needn't be nearer the real one than the gap without."], "structure": {"cell": {"a": 4.561, "b": 6.472, "c": 13.688}, "sites": [["Sr", "2a", 0, 0, 0], ["Ca", "4i", 0, 0, 0.3345], ["Te", "2d", 0.5, 0, 0.5], ["Te", "4j", 0.5, 0, 0.1738]], "relaxed_in": "r²SCAN+rVV10", "starting_structure": "a calculated one from the Alexandria database"}, "values": {"host_band_gap_eV": 2.33, "stable_charges": [0], "transition_levels": []}, "ground_state": {"method": "r²SCAN+rVV10", "program": "our DFT code", "energy_above_hull_meV_per_atom": 11, "magnetic_order": "none"}, "notes_on_the_results": {"notes": ["VASP then ran HSE06 on one of the defect's structures and on the perfect cell, with the atoms held. Those are the states that were stable in r²SCAN or might become so, and the hybrid hasn't tested any other charge. The valence-band top is the perfect cell's highest level, moved by r²SCAN's step from its k-point to the true top, and the gap of 2.3 eV is HSE06's by our DFT code. These values leave out spin–orbit coupling, which narrows the ground state's gap by 0.27 eV.", "The defect is neutral at every Fermi level, with no level found in the gap. No positive state was found to be stable in the gap. No negative state was found to be stable in the gap.", "Counting from the valence-band top, the study from r²SCAN+rVV10's energies, in the same gap, has no level in the gap.", "At a charge of 0, it has 6 Te at 3.25 to 3.30 Å, where Ca had 6 Te at 3.17 to 3.24 Å."], "on_the_method": {"known_error": "This sort of defect wasn't checked systematically, but donors' levels deeper than 0.1 eV were 0.3 eV from measured ones on average, and anion vacancies' 0.5 eV."}}, "run_times": {"this_property": ["Our DFT code, r²SCAN single point, 2 runs (6 atoms): 6 s (48 k-points) and 11 s (192 k-points) on 4 vCPUs (AMD EPYC).", "Our DFT code, r²SCAN single point with band energies, 3 runs (6 atoms, 48 k-points): from 11 s (bands at 18 k-points) to 15 s (bands at 38 k-points) on 4 vCPUs (AMD EPYC), summing to 39 s.", "Our DFT code, HSE06 single point with band energies (6 atoms, 48 k-points, bands at 2 k-points): 47 s on 16 vCPUs (Intel Xeon).", "Our DFT code, r²SCAN single point with band energies (6 atoms, 135 k-points, bands at 4 k-points): 7 s on 4 vCPUs (Intel Xeon).", "Our DFT code, r²SCAN DFPT Γ-point phonons, permittivity and Born charges with their ground state (6 atoms, 72 k-points, further k-points of its own for the field's response): 32 s on 16 vCPUs (Intel Xeon).", "pydefect, finite-size charge corrections, 14 runs: 1 to 3 s each on 4 vCPUs (AMD EPYC), summing to 32 s.", "Its runs, timed or not, include those on the perfect crystal, and the semilocal search for the defect's structures."]}}